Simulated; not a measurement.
{"formula": "Cs4Sb2O5", "space_group": "Cm", "property": "electronic permittivity and Born charges", "method": {"name": "HSE06 perturbation theory, with the ions held, on the structure from r²SCAN+rVV10", "program": "dft", "known_error": "In our tests of HSE06 on 19 crystals without moments, the electronic permittivity was typically 2% from the measured one, and at worst 35% too low."}, "notes": ["The indices and the reflectance, at normal incidence, hold well below the gap and above the vibrations, and the polarisability is by Clausius and Mossotti's relation. A single permittivity is a mean over directions, and the single index and the reflectance follow from the mean electronic permittivity. The principal indices are listed lowest first, and the birefringence is their spread.", "Tensors have x along a and y in the plane of a and b, and a Born tensor is that of the atom at its site's listed position, with a row for each direction of the field. An element's sites are numbered in the structure's order.", "The structure's stability wasn't tested in HSE06.", "The values leave out spin–orbit coupling.", "The remaining notes are on the crystal's structure and ground state.", "A real form can lie above another if it is made at high pressure or temperature. DFT can also misrank two forms, as r²SCAN puts rutile above anatase, and hcp Co above bcc.", "The gap in r²SCAN+rVV10 is typically 20 to 30% too narrow, by our tests."], "caution": "Some of these results are doubtful; see the notes after them.", "values": {"electronic_permittivity": 3.12, "refractive_index": 1.76, "principal_refractive_indices": [1.738, 1.766, 1.791], "birefringence": 0.053, "reflectance_below_the_gap": 0.077, "electronic_polarisability_Å3_per_formula_unit": 28.6, "electronic_permittivity_tensor": [[3.05, 0, 0.07], [0, 3.12, 0], [0.07, 0, 3.18]], "born_charges_e": [{"site": "Cs1", "mean": 1.28, "tensor": [[0.96, 0, 0.11], [0, 1.62, 0], [0.15, 0, 1.26]]}, {"site": "Cs2", "mean": 1.5, "tensor": [[1.27, 0, -0.3], [0, 1.74, 0], [-0.44, 0, 1.49]]}, {"site": "Cs3", "mean": 1.32, "tensor": [[1.45, 0, 0.04], [0, 1.15, 0], [-0.02, 0, 1.36]]}, {"site": "Cs4", "mean": 1.34, "tensor": [[1.45, 0, -0.02], [0, 1.2, 0], [-0.02, 0, 1.36]]}, {"site": "Sb1", "mean": 2.04, "tensor": [[1.76, 0, 0.37], [0, 2.2, 0], [0.61, 0, 2.16]]}, {"site": "Sb2", "mean": 2.08, "tensor": [[1.47, 0, 0.41], [0, 2.23, 0], [0.1, 0, 2.54]]}, {"site": "O1", "mean": -2.06, "tensor": [[-2.43, 0, -0.96], [0, -0.94, 0], [-1.89, 0, -2.82]]}, {"site": "O2", "mean": -1.87, "tensor": [[-1.57, -0.12, 0.13], [-0.64, -2.32, 0.49], [0.46, 0.54, -1.72]]}, {"site": "O3", "mean": -1.87, "tensor": [[-1.39, 0.11, 0.04], [-0.32, -2.28, 0.71], [0.29, 0.61, -1.96]]}]}, "structure": {"cell": {"a": 10.508, "b": 6.895, "c": 8.115, "beta": 99.52}, "sites": [["Cs", "2a", 0, 0, 0], ["Cs", "2a", 0.0089, 0, 0.5127], ["Cs", "2a", 0.3316, 0, 0.3497], ["Cs", "2a", 0.6623, 0, 0.6506], ["Sb", "2a", 0.3585, 0, 0.8399], ["Sb", "2a", 0.6562, 0, 0.1825], ["O", "2a", 0.5419, 0, 0.9602], ["O", "4b", 0.0861, 0.2854, 0.287], ["O", "4b", 0.378, 0.2131, 0.6957]], "relaxed_in": "r²SCAN+rVV10", "starting_structure": "a calculated one from the Materials Project"}, "ground_state": {"method": "r²SCAN+rVV10", "program": "dft", "energy_above_hull_meV_per_atom": 11, "magnetic_order": "none"}, "notes_on_the_results": {"notes": ["Those differ slightly, which adds to the error of any difference between the runs, and can by itself fail a check.", "The field's k-mesh was a little too coarse. So HSE06's response is corrected by two thirds of the change that r²SCAN shows from that mesh to a converged one, since HSE06's electronic permittivity changed by about that share in our tests. Uncorrected, the mean electronic permittivity is 3.09.", "The remaining notes are on the crystal's structure and ground state.", "The crystal lies 11 meV per atom above another structure of this formula, one built by analogy with a form of Rb₄Sb₂O₅, in space group Pnma."]}, "run_times": {"this_property": ["HSE06 single point (11 atoms, 15 k-points): 15 s on 16 vCPUs (AMD EPYC).", "HSE06 DFPT permittivity and Born charges with their ground state (11 atoms, 15 k-points): 9.7 min on 16 vCPUs (AMD EPYC).", "r²SCAN DFPT permittivity and Born charges with their ground state (11 atoms, 15 k-points): 39 s on 16 vCPUs (AMD EPYC).", "r²SCAN DFPT permittivity and Born charges with their ground state (11 atoms, 36 k-points, further k-points of its own for the field's response): 15 s on 16 vCPUs (AMD EPYC).", "Together these used 2.9 vCPU-hours."]}}